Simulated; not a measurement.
{"fragment": "HCOOH", "formula": "CH2O2", "covered_by": "Me-amd*, 4 in the cell, or 2.5 a nm²", "abbreviations": {"Me-amd": "N,N'-dimethylacetamidinate, C4H9N2"}, "face": "Ir(111)", "about": "Part of a network of reactions for the thermal atomic layer deposition of Ir on itself. The slab was cut from the crystal at rev-vdW-DF2's lattice (a = 3.859 Å), and is 11.1 Å thick, with its lowest 67% of atoms held. In rev-vdW-DF2's tests of this slab with Cl, CO and an adatom, a finer k-mesh than the energies' moved an energy of adsorption by up to 0.02 eV (1.0%), a wider cell (where the site was the same) by 0.05 eV (2.3%), and more held layers by 0.06 eV (2.9%), where the percentages are of those energies' mean size.", "method": "Plane-wave PAW DFT in our DFT code. rev-vdW-DF2 made the structures and vibrations, from starts that learned potentials proposed, and r²SCAN+rVV10, optB88-vdW and RPBE are single points on those structures. optB88-vdW is close kin to rev-vdW-DF2, so their agreement shows little. RPBE has no dispersion, so it binds large fragments too weakly, to the slab and to each other. A star marks what is adsorbed. Energies are electronic, with no zero-point energy unless they say so. PET-MAD ran with D3 dispersion. The slab is Ir150, with its lowest 100 atoms held, in a cell of 1.61 nm² by 30 Å, with a dipole correction. Its k-mesh is 2×2 shifted for structures and 3×3 shifted for energies, which are extrapolated from a Gaussian smearing of 0.2 eV. Each energy had a search for lower electronic states. rev-vdW-DF2's also tested for a magnet, and the other methods have spin only where it found one. In a bond or a structure the slab's atoms are marked (s) and the layer's (l), and z is from the slab's highest atom under the layer alone. Atoms count as bonded within 1.22 times the sum of their covalent radii plus 0.1 Å, and hollows of different stacking aren't told apart. Wavenumbers are with the slab held still, so by the reduced mass the stretch of a bond to one of its atoms is too low, by up to about half where that atom is much the lighter. The layer is held still too, so the stretch of a heavy atom's bond to one of its light atoms can be several times too low. The layer's copies are spectators, and whatever the equation names is added to them. Every structure has that same count, which stay whole on the slab but are arranged anew, and its energy is taken against the layer alone, as its own search arranged it, which needn't be the lowest way. What is added can squeeze the spectators into the rest of a small cell, which can cost more than on a wide face at this coverage. Only a metal atom that is added, bare or in a complex, may bond to spectators, and not if one of its ligands is their like. Any other bond to one counts as another species, and so as another step. Whether such a layer would form, or last at a process's temperature, isn't tested here.", "the_layer_alone_in_rev-vdW-DF2": {"copies_by_their_bonds": {"N to 1 Ir (×2)": 4}}, "known_errors": ["Against 9 binding energies of H, O and small molecules on Ru, Rh and Ir, derived from measurements, the mean absolute error was 0.33 eV (29% of the mean size) in rev-vdW-DF2, 0.49 (43%) in r²SCAN+rVV10, 0.33 (29%) in optB88-vdW and 0.29 (25%) in RPBE. In rev-vdW-DF2, all of them were too strong. RPBE's error is mostly that of NH₃ and two alkanes, which it binds too weakly or not at all. In rev-vdW-DF2, 7 differences between them of over 0.2 eV (0.61 on average) were 25% off, and 100% had the right sign. So rev-vdW-DF2 missed our pass mark (0.2 eV and 25%, with differences under 50% off and 85% right in sign). Trends between faces are barely tested. No measured case had a halogen, a precursor or a large ligand, or was on Mo or a compound.", "That check is of clean faces. Among spectators only two values were checked, water's binding among O on Ru and CO's barrier to burning among O on Rh (with 0.44 of a layer, against the measured 0.5), and the mean absolute error was 0.18 eV (20% of the mean size) in rev-vdW-DF2, 0.33 (37%) in r²SCAN+rVV10, 0.18 (21%) in optB88-vdW and 0.27 (30%) in RPBE. These are too few for a pass.", "A lower arrangement may exist. A fragment that is no step's reactant has seldom had such a start.", "Of 161 random states and tops on covered faces, a search twice as long from another seed found one lower by over 0.1 eV for 29 (18%), by 1.12 eV at most, and only a higher one for 25. It found one for 1 of the 2 that had none.", "In 14 random cases with no spin in the narrower cells, VASP's r²SCAN+rVV10 gave the saddles' heights over their two ends within 0.008 eV of this program's on average (1.0% of their mean size), and 0.04 eV at worst."], "search": "The learned potential PET-MAD relaxed 73 starts, and then 64 changes to the lowest. Some were set aside, as it broke up (6 starts). Another learned potential relaxed the lowest again. DFT relaxed 4 of the proposed structures.", "reaction": "HCOOH(g) → HCOOH*", "its_energy_eV": {"covered": {"rev-vdW-DF2": -0.85, "r²SCAN+rVV10": -0.93, "optB88-vdW": -0.96, "RPBE": -0.34, "range": "0.62 eV, 81% of their mean size (0.11 eV without RPBE)", "signs": "agree"}, "clean": {"rev-vdW-DF2": -0.74, "r²SCAN+rVV10": -0.96, "optB88-vdW": -0.75, "RPBE": -0.06}}, "rise_from_the_clean_face_eV": {"rev-vdW-DF2": -0.11, "r²SCAN+rVV10": 0.03, "optB88-vdW": -0.21, "RPBE": -0.29, "range": "0.32 eV, 200% of their mean size (0.24 eV without RPBE)", "signs": "too near zero to tell"}, "in_rev-vdW-DF2": {"bonded": "no bond to the slab", "bonded_on_the_clean_face": "O to 1 Ir", "bonds_to_the_slab_Å": "none, and the nearest contact is 2.53 Å", "own_bonds_Å": {"O1–C2": 1.21, "C2–H3": 1.12, "C2–O4": 1.34, "O4–H5": 1.01}, "bader_charge_e": -0.13, "bader_charges_e": {"O1": -1.16, "C2": 1.53, "H3": 0.07, "O4": -1.11, "H5": 0.54}, "work_function_eV": {"the_layer_alone": 3.1, "with_it": 3.61}, "wavenumbers_cm-1": "42 51 60 91 121 128 659 685 1003 1113 1265 1361 1724 2807 3006", "to_the_nearest_spectators_Å": ["H3–H(l) 2.42", "H5–H(l) 2.69", "O1–H(l) 2.71"], "structure_Å": "O1 0.00 0.00 4.54; C2 0.09 0.45 3.41; H3 -0.22 -0.09 2.49; O4 0.57 1.68 3.17; H5 0.58 1.83 2.17; H(l) -1.27 -2.12 3.31; H(l) 2.09 4.04 2.24; H(l) 1.77 -1.91 3.77"}, "notes": ["Some of the clean face's values are from a cell of another width.", "HCOOH* is bound differently on the clean face (O to 1 Ir), so the two faces' values are of unlike states."], "run_times": ["a search for a fragment's layers with the learned potential PET-MAD (270 atoms): 10,262 s on 16 vCPUs (AMD EPYC).", "anneals by molecular dynamics, and relaxations with a learned potential, and not DFT (210 atoms): 48 s on one shared H100.", "relaxations with a learned potential, and not DFT, 2 runs (210 to 215 atoms): 1 to 4 s each on one shared H100.", "rev-vdW-DF2 relaxation of a slab in our DFT code, 8 runs (210 to 215 atoms): 422 to 1,349 s each on 16 vCPUs (AMD EPYC, Intel Xeon).", "rev-vdW-DF2 single point on a slab in our DFT code, with a search for lower electronic states, 2 runs (210 to 215 atoms): 1,086 to 1,273 s each on 32 vCPUs (Intel Xeon).", "a search for a fragment's poses with the learned potential PET-MAD (155 atoms): 1,364 s on 16 vCPUs (AMD EPYC).", "a search for a fragment's poses among spectators with the learned potential PET-MAD (215 atoms): 1,795 s on 16 vCPUs (AMD EPYC).", "r²SCAN+rVV10 single point on a slab in our DFT code, with a search for lower electronic states, 2 runs (210 to 215 atoms): 474 to 612 s each on 32 vCPUs (AMD EPYC, Intel Xeon).", "optB88-vdW single point on a slab in our DFT code, with a search for lower electronic states, 2 runs (210 to 215 atoms): 181 to 194 s each on 32 vCPUs (AMD EPYC, Intel Xeon).", "RPBE single point on a slab in our DFT code, with a search for lower electronic states, 2 runs (210 to 215 atoms): 134 to 217 s each on 32 vCPUs (AMD EPYC, Intel Xeon).", "rev-vdW-DF2 single point on a slab in our DFT code, with a search for lower electronic states (210 atoms): 254 s on 16 vCPUs (Intel Xeon).", "rev-vdW-DF2 force constants of an adsorbate by finite differences in our DFT code (215 atoms): 1,909 s on 16 vCPUs (AMD EPYC)."]}